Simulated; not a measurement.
{"formula": "AgBSe2", "space_group": "P-1", "property": "surface energy and band edges", "of": {"face": "(0 0 1)", "termination": "Se, with Se at 0.29 Å and B at 1.02 Å beneath it as cut"}, "method": {"name": "r²SCAN+rVV10 on a slab, with HSE06 for the band edges that are marked so", "program": "dft", "known_error": "In our tests on ten faces, ionisation energies were on average 0.4 eV off in HSE06 and 0.8 in r²SCAN, and up to 1.1 and 1.7 too low (MgO), and seven faces' affinities 0.3 and 0.4 eV off on average, and up to 0.9 and 1.2; the surface energy is untested."}, "notes": ["Layers, chains or molecules can stay where the learned potential left them, with forces under the limit, so the outer atoms' moves are unsure.", "The cut breaks no bond between nearest neighbours.", "The slab is bare and stoichiometric. A learned potential (PET-OMat) chose its cut and starting positions, from which r²SCAN+rVV10 relaxed it, with its middle held. A reconstruction may have been missed.", "The remaining notes are on the crystal's structure and ground state.", "r²SCAN+rVV10 puts Cu's and Ag's filled d levels too high, so such a compound's gap is typically 0.6 to 1.1 eV too narrow, and can close."], "caution": "The crystal's structure or ground state is in some doubt; see the notes after the results.", "structure": {"cell": {"a": 4.411, "b": 7.189, "c": 7.056, "alpha": 59.59, "beta": 85.59, "gamma": 88.16}, "sites": [["Ag", "2i", 0.245, 0.1204, 0.5056], ["B", "2i", 0.1033, 0.5802, 0.6024], ["Se", "2i", 0.1013, 0.7085, 0.2771], ["Se", "2i", 0.2682, 0.6894, 0.7714]], "relaxed_in": "r²SCAN+rVV10", "starting_structure": "a calculated one from the Alexandria database", "slab": {"atoms": 32, "thickness_A": 24.3, "surface_cell": {"a": 4.41, "b": 7.19, "gamma": 88.2}}}, "values": {"surface_energy_J_per_m2": 0.11, "cleavage_energy_meV_per_A2": 13.7, "ionisation_energy_eV": 5.46, "electron_affinity_eV": 4.33, "ionisation_energy_hse06_eV": 5.74, "electron_affinity_hse06_eV": 4.07, "gap_at_face_eV": 1.12, "tensile_surface_stress_averaged_over_directions_N_per_m": 0.1, "outer_atoms_move_out_from_slab_middle_A": {"Se": 0.03}}, "ground_state": {"method": "r²SCAN+rVV10", "program": "dft", "energy_above_hull_meV_per_atom": 117, "magnetic_order": "none"}, "notes_on_the_results": {"notes": ["The remaining notes are on the crystal's structure and ground state.", "Another structure of this formula, one built by analogy with a form of CuBSe₂, in space group I-42d, lies 71 meV per atom below the crystal."]}, "run_times": {"this_property": ["The learned potential PET-OMat, first guess at the structure, which DFT may not use (8 atoms): 13 s on 4 vCPUs (AMD EPYC).", "The learned potential PET-OMat, screening and relaxations of candidate slabs, 3 runs (at most 128 atoms): from 62 s (1 face) to 2.9 min (12 faces) on 16 vCPUs, summing to 5.0 min.", "r²SCAN+rVV10 relaxation in a fixed cell, 8 runs (cell with vacuum): from 11 s (24 atoms, 12 k-points, 5 steps) to 65 s (40 atoms, 8 k-points, 6 steps) on 16 vCPUs, summing to 5.2 min.", "r²SCAN+rVV10 single point, 9 runs (cell with vacuum): from 7 s (24 atoms, 15 k-points) to 49 s (32 atoms, 9 k-points) on 16 vCPUs, summing to 3.5 min.", "r²SCAN+rVV10 single point, 6 runs: from 14 s (8 atoms, 60 k-points) to 30 s (24 atoms, 3 k-points, cell with vacuum) on 4 vCPUs (Intel Xeon), summing to 2.2 min.", "r²SCAN+rVV10 single point with band energies, 4 runs (cell with vacuum): from 26 s (32 atoms, 15 k-points, bands at 35 k-points) to 97 s (40 atoms, 10 k-points, bands at 26 k-points) on 16 vCPUs, summing to 3.5 min.", "r²SCAN+rVV10 single point with band energies, 2 runs (8 atoms, bands at 1 k-point): 13 s (45 k-points) and 21 s (96 k-points) on 4 vCPUs (Intel Xeon).", "HSE06 single point with band energies (8 atoms, 96 k-points, bands at 1 k-point): 35 s on 16 vCPUs (AMD EPYC).", "HSE06 single point, 4 runs (cell with vacuum): from 21 s to 46 s (both of those: 24 atoms, 3 k-points) on 16 vCPUs, summing to 2.2 min.", "Together these used 5.5 vCPU-hours.", "These runs were for 4 cuts of its faces together."]}}